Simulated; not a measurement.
{"material": "amorphous SiO₂/largely crystalline HfO₂ with an oxide layer of 75% Li and 25% Sr", "family": "dipole layers between amorphous silica and largely crystalline hafnia", "design": {"dopant": "Sr", "codopant": "Li", "share": 75}, "added_cations_1e14_per_cm2": {"Li": 5.44, "Sr": 1.81}, "method": "Learned potentials made this structure. NEP89 quenched the two films, and PET-MAD relaxed them, and then, with every mass set to 25 u, melted the middle of the stack at 5000 K, held it at 3200 K for 4.5 ps, cooled it to 1400 K in 9 ps and then to 100 K, and relaxed it. r²SCAN at 500 eV (PAW, Γ point, dipole correction) then relaxed it for up to 12 steps, towards 0.12 eV/Å. Atoms tagged 0 stayed where the potentials put them, and those tagged 2 moved as one body. The undoped stacks' and crystalline oxides' values were calculated beforehand in the DFT code, with the same PAW files. A threshold shift is the vacuum step of a blank, which is the same stack with a layer of HfO₂, less this stack's.", "check_against_measurements": "This method missed its check: for six elements, differences between mean shifts were 0.32 V off, where 0.25 was allowed and predicting no change gives 0.44. That supports a large change's direction, and not its size. The other quantities are unchecked. No measured shift was compared for Li. Measured with Sr alone, in other stacks: the most negative of five caps of unknown dose (Kirsch et al., Applied Physics Letters, 2008), whose shifts were 0.25 to 0.6 V in size (Sivasubramani et al., VLSI Symposium 2007).", "limits": "There is no silicon channel, gate metal or fixed charge, and the layer was put at the interface by hand. The potentials have no explicit long-range electrostatics. PET-MAD's energies favour large dipoles more than r²SCAN's do, so it probably exaggerates differences between layers. The slab's free faces can set its gap. The melt's height is fixed by an assumed volume for each oxide, which the added thickness mostly repeats.", "note": "This is one small glass. Its step scatters from glass to glass by 0.6 to 1.2 V, depending on the layer, so only the mean of many is a prediction. A state's shares are as the DFT code divides it among the atoms, and another division would give other shares.", "zero_of_the_shifts": "The blank only adds HfO₂ to HfO₂, which should shift nothing, yet its vacuum step lies 0.26 ± 0.05 V from that of the stack with no layer, for an unknown cause. So the zero of these shifts is unsure by about that much, and those from the blank were mostly more negative than the measured ones.", "threshold_shift_of_all_cells_V": {"mean": -1.035, "standard_error": 0.076, "cells": 128, "mean_from_the_stack_with_no_layer": -0.77}, "r2SCAN": {"vacuum_step_hafnia_less_silica_eV": -0.791, "slab_gap_eV": 4.134, "highest_filled_state_shares": {"O": 0.94, "Si": 0.0, "Hf": 0.05, "Li": 0.0, "Sr": 0.0}, "lowest_empty_state_shares": {"O": 0.4, "Si": 0.0, "Hf": 0.6, "Li": 0.0, "Sr": 0.0}, "threshold_shift_V": -0.849, "largest_force_left_eV_per_angstrom": 0.122, "dopants": {"Li": {"effective_coordination_number": 3.0, "oxygen_bond_angstrom": 1.945, "share_of_its_oxygens_on_Si": 0.53, "share_of_its_oxygens_on_Hf": 0.65}, "Sr": {"effective_coordination_number": 6.19, "oxygen_bond_angstrom": 2.618, "share_of_its_oxygens_on_Si": 0.69, "share_of_its_oxygens_on_Hf": 0.62}}, "Si_O_Si_bridges": 42, "oxygens_on_one_Si": 13, "O_O_bonds": 0}, "HSE06_on_that_structure": {"vacuum_step_hafnia_less_silica_eV": -0.872, "slab_gap_eV": 5.209}, "structure_from_the_learned_potentials": {"cell_angstrom": [10.5, 10.5, 28.0], "elements": "O O Si O Si O Si O O O O Si O Si O O Si O O O O O O Si O O O O Si O O O Si Si Si O O Si O O Si O Si O O Si Si O O Si O Si Si O Si Si O O O O O O O O O O O Si O O Si Si O O Hf Hf O O O Hf Hf O O O O Hf Hf O Hf O Hf Hf O O O O O O O Hf Hf O O O O O O O O O Hf Hf O O O Hf Hf O O Hf O Hf O O O O Hf O Hf Hf O Hf Hf O O O O O Hf O Hf O O O O O Li Li Li O O Li Sr O Li Li Sr", "tags": "0000110011101101010100000011000010000101101100111010111101000110010010101112212211121221222121112122111121111221121212222122211122211222121212211111111111111", "positions_angstrom": [[2.664, 7.051, 7.561], [5.564, 3.476, 8.033], [6.219, 0.589, 7.063], [2.446, 10.055, 8.973], [4.545, 4.811, 13.069], [8.118, 0.141, 10.654], [6.163, 3.412, 6.532], [1.375, 8.033, 5.528], [8.378, 2.669, 10.426], [6.782, 6.875, 10.184], [9.105, 8.598, 11.131], [8.824, 4.387, 7.35], [5.128, 5.927, 12.021], [1.777, 0.911, 15.937], [7.292, 1.156, 8.175], [0.315, 6.636, 12.137], [5.41, 6.345, 6.039], [4.097, 7.098, 9.913], [6.736, 7.254, 5.729], [0.101, 7.693, 14.911], [0.376, 8.959, 7.78], [8.032, 5.595, 8.03], [9.531, 3.603, 8.59], [0.558, 3.048, 8.612], [3.46, 4.846, 8.611], [6.916, 9.828, 6.328], [5.027, 5.364, 14.531], [6.34, 3.477, 19.041], [0.179, 8.973, 6.181], [4.008, 6.889, 5.345], [3.392, 2.081, 8.633], [5.607, 4.732, 5.715], [9.83, 2.77, 11.199], [7.649, 8.38, 6.52], [3.836, 6.4, 8.488], [9.908, 4.815, 6.21], [5.872, 1.86, 6.066], [9.69, 10.259, 11.357], [5.21, 6.528, 7.637], [1.049, 8.063, 10.168], [5.884, 6.184, 15.681], [7.77, 8.082, 8.13], [5.35, 7.097, 10.959], [9.392, 6.504, 9.822], [9.162, 8.438, 5.882], [3.307, 0.58, 8.01], [7.982, 6.781, 9.08], [9.957, 1.349, 11.983], [0.128, 10.434, 10.023], [0.934, 4.253, 6.104], [2.937, 4.676, 13.048], [4.21, 3.451, 8.896], [7.48, 1.413, 9.869], [6.033, 1.597, 10.61], [1.0, 9.38, 9.199], [4.924, 2.344, 11.543], [0.987, 2.714, 5.482], [4.304, 3.444, 10.51], [1.383, 4.032, 7.633], [1.86, 5.415, 5.471], [4.829, 0.07, 7.759], [0.736, 2.881, 10.209], [4.88, 7.372, 16.124], [2.594, 0.757, 6.555], [7.766, 3.491, 6.551], [7.376, 6.692, 15.259], [0.278, 0.039, 5.675], [2.464, 6.873, 5.941], [5.479, 8.59, 11.606], [0.528, 1.597, 7.864], [10.197, 7.408, 10.898], [1.073, 1.298, 6.334], [5.154, 6.791, 18.994], [1.926, 0.18, 18.872], [7.54, 1.887, 18.617], [2.489, 8.688, 22.235], [1.018, 8.69, 20.841], [6.53, 1.556, 16.891], [8.989, 8.699, 20.634], [2.491, 1.686, 22.234], [4.36, 9.758, 12.867], [0.552, 3.667, 18.935], [4.762, 10.34, 18.882], [1.343, 10.439, 22.655], [1.538, 5.152, 16.983], [2.49, 5.184, 22.232], [10.406, 3.437, 21.119], [3.259, 1.038, 16.533], [7.743, 5.189, 22.219], [3.788, 6.936, 22.605], [5.153, 6.938, 21.129], [3.422, 1.29, 18.543], [3.787, 10.437, 22.61], [3.401, 3.391, 18.481], [0.05, 9.641, 12.674], [9.972, 4.959, 15.221], [8.99, 1.688, 20.637], [10.059, 10.087, 19.029], [1.022, 5.186, 20.836], [5.151, 10.438, 21.131], [10.374, 3.825, 16.92], [3.937, 1.168, 12.108], [3.024, 8.521, 13.355], [8.802, 5.191, 17.538], [3.735, 8.692, 20.649], [8.62, 10.226, 15.081], [9.188, 2.309, 17.648], [1.033, 6.902, 19.108], [5.285, 3.347, 12.789], [6.265, 8.689, 20.835], [5.154, 3.437, 21.128], [10.445, 9.632, 14.668], [5.52, 10.17, 14.347], [6.267, 1.686, 20.842], [1.003, 2.347, 16.028], [10.408, 6.938, 21.117], [1.081, 8.813, 18.335], [9.04, 6.941, 22.587], [6.597, 10.436, 22.653], [7.742, 8.689, 22.22], [8.993, 5.19, 20.634], [9.208, 6.605, 16.052], [1.343, 3.438, 22.655], [9.038, 10.441, 22.597], [3.739, 1.685, 20.648], [10.222, 3.89, 12.257], [8.338, 8.949, 18.654], [9.74, 8.129, 17.358], [7.745, 1.687, 22.225], [10.405, 10.441, 21.122], [3.787, 3.433, 22.604], [4.739, 8.413, 17.967], [6.807, 10.451, 15.806], [6.267, 5.189, 20.834], [6.598, 3.441, 22.65], [1.345, 6.935, 22.65], [6.669, 9.038, 17.171], [9.038, 3.44, 22.59], [7.059, 5.413, 18.662], [3.739, 5.184, 20.648], [2.059, 4.962, 18.857], [1.021, 1.689, 20.84], [6.599, 6.94, 22.648], [2.83, 8.316, 17.44], [7.395, 0.069, 19.187], [7.722, 7.151, 19.074], [7.29, 8.972, 10.85], [1.461, 8.249, 12.423], [0.143, 1.153, 18.272], [0.83, 10.193, 16.541], [1.671, 0.444, 14.378], [1.405, 5.153, 11.874], [1.656, 2.456, 13.144], [6.045, 5.15, 16.926], [5.074, 3.62, 17.493], [9.92, 5.338, 13.332], [2.57, 6.803, 15.275]]}, "structure_after_r2SCAN": {"cell_angstrom": [10.5, 10.5, 28.0], "elements": "O O Si O Si O Si O O O O Si O Si O O Si O O O O O O Si O O O O Si O O O Si Si Si O O Si O O Si O Si O O Si Si O O Si O Si Si O Si Si O O O O O O O O O O O Si O O Si Si O O Hf Hf O O O Hf Hf O O O O Hf Hf O Hf O Hf Hf O O O O O O O Hf Hf O O O O O O O O O Hf Hf O O O Hf Hf O O Hf O Hf O O O O Hf O Hf Hf O Hf Hf O O O O O Hf O Hf O O O O O Li Li Li O O Li Sr O Li Li Sr", "tags": "0000110011101101010100000011000010000101101100111010111101000110010010101112212211121221222121112122111121111221121212222122211122211222121212211111111111111", "positions_angstrom": [[2.664, 7.051, 7.561], [5.564, 3.476, 8.033], [6.219, 0.589, 7.063], [2.446, 10.055, 8.973], [4.73, 4.717, 12.98], [8.181, 0.06, 10.664], [6.163, 3.412, 6.532], [1.375, 8.033, 5.528], [8.447, 2.582, 10.42], [6.756, 6.956, 10.189], [9.204, 8.575, 11.363], [8.824, 4.387, 7.35], [5.197, 5.891, 11.952], [2.317, 0.788, 15.669], [7.292, 1.156, 8.175], [0.404, 6.511, 12.045], [5.41, 6.345, 6.039], [4.077, 7.105, 9.91], [6.736, 7.254, 5.729], [0.336, 7.505, 14.686], [0.376, 8.959, 7.78], [8.032, 5.595, 8.03], [9.531, 3.603, 8.59], [0.558, 3.048, 8.612], [3.46, 4.846, 8.611], [6.916, 9.828, 6.328], [5.32, 5.204, 14.427], [6.846, 3.255, 18.888], [0.179, 8.973, 6.181], [4.008, 6.889, 5.345], [3.392, 2.081, 8.633], [5.607, 4.732, 5.715], [9.878, 2.7, 11.214], [7.649, 8.38, 6.52], [3.836, 6.4, 8.488], [9.908, 4.815, 6.21], [5.872, 1.86, 6.066], [9.796, 10.219, 11.416], [5.21, 6.528, 7.637], [1.049, 8.031, 10.128], [6.262, 5.964, 15.54], [7.77, 8.082, 8.13], [5.316, 7.161, 10.982], [9.34, 6.565, 9.845], [9.162, 8.438, 5.882], [3.307, 0.58, 8.01], [7.939, 6.794, 9.085], [9.983, 1.294, 12.034], [0.14, 10.404, 10.027], [0.934, 4.253, 6.104], [3.119, 4.584, 13.046], [4.21, 3.451, 8.896], [7.545, 1.327, 9.863], [6.088, 1.541, 10.535], [1.013, 9.364, 9.196], [5.002, 2.271, 11.476], [0.987, 2.714, 5.482], [4.34, 3.406, 10.5], [1.383, 4.032, 7.633], [1.86, 5.415, 5.471], [4.829, 0.07, 7.759], [0.758, 2.818, 10.193], [5.304, 7.168, 16.024], [2.594, 0.757, 6.555], [7.766, 3.491, 6.551], [7.763, 6.432, 15.096], [0.278, 0.039, 5.675], [2.464, 6.873, 5.941], [5.391, 8.619, 11.682], [0.528, 1.597, 7.864], [10.236, 7.382, 10.908], [1.073, 1.298, 6.334], [5.653, 6.576, 18.831], [2.378, -0.03, 18.708], [8.046, 1.68, 18.466], [2.963, 8.472, 22.068], [1.492, 8.475, 20.674], [6.941, 1.38, 16.775], [9.463, 8.483, 20.467], [2.965, 1.47, 22.067], [4.21, 9.766, 13.089], [1.012, 3.411, 18.757], [5.214, 10.134, 18.716], [1.817, 10.223, 22.488], [2.005, 4.881, 16.835], [2.964, 4.968, 22.065], [10.88, 3.221, 20.952], [3.711, 1.005, 16.418], [8.217, 4.974, 22.052], [4.262, 6.721, 22.437], [5.627, 6.722, 20.962], [3.876, 1.084, 18.418], [4.261, 10.221, 22.443], [3.899, 3.194, 18.371], [0.377, 9.68, 12.66], [10.412, 4.815, 15.102], [9.464, 1.472, 20.47], [10.521, 9.884, 18.856], [1.496, 4.971, 20.669], [5.625, 10.222, 20.964], [10.814, 3.606, 16.734], [4.003, 1.134, 12.045], [3.137, 8.223, 13.408], [9.228, 4.91, 17.376], [4.209, 8.476, 20.482], [8.913, 10.001, 14.95], [9.685, 2.035, 17.434], [1.473, 6.69, 18.936], [5.476, 3.272, 12.681], [6.739, 8.473, 20.668], [5.628, 3.221, 20.961], [10.744, 9.428, 14.624], [5.645, 10.004, 14.377], [6.741, 1.47, 20.675], [1.418, 2.166, 15.594], [10.882, 6.722, 20.95], [1.542, 8.59, 18.19], [9.514, 6.726, 22.42], [7.071, 10.22, 22.486], [8.216, 8.474, 22.053], [9.467, 4.974, 20.467], [9.568, 6.388, 15.958], [1.817, 3.222, 22.488], [9.512, 10.225, 22.43], [4.213, 1.469, 20.481], [10.307, 3.821, 12.246], [8.802, 8.763, 18.483], [10.23, 7.987, 17.147], [8.219, 1.471, 22.058], [10.879, 10.225, 20.955], [4.261, 3.218, 22.437], [5.19, 8.207, 17.824], [7.101, 10.276, 15.67], [6.741, 4.974, 20.667], [7.072, 3.226, 22.483], [1.819, 6.72, 22.483], [7.087, 8.856, 17.023], [9.512, 3.224, 22.423], [7.45, 5.204, 18.501], [4.213, 4.968, 20.481], [2.525, 4.7, 18.701], [1.495, 1.473, 20.672], [7.073, 6.724, 22.481], [3.275, 8.143, 17.288], [7.854, -0.131, 19.023], [8.254, 6.925, 18.786], [7.286, 8.967, 11.147], [1.556, 7.977, 12.528], [0.642, 0.921, 18.086], [1.323, 10.105, 16.272], [2.533, 0.273, 14.139], [1.546, 5.078, 11.868], [1.82, 2.363, 13.047], [6.45, 4.909, 16.764], [5.603, 3.262, 17.24], [10.023, 5.277, 13.258], [2.948, 6.53, 15.168]]}, "run_times": ["melt and quench of 2 cells with the learned potential PET-MAD, 64 runs (157 atoms): 3,216 to 5,076 s each on 4 vCPUs (AMD EPYC).", "r²SCAN relaxation, 128 runs (157 atoms): 80 to 782 s each on 16 vCPUs (AMD EPYC, Intel Xeon).", "HSE06 single point, 4 runs (157 atoms): 375 to 654 s each on 16 vCPUs (AMD EPYC)."]}